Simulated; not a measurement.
{"formula": "BiSiTe3", "space_group": "R-3", "property": "point defect", "of": {"defect": "Si vacancy"}, "method": {"name": "r²SCAN+rVV10 supercell at one k-point, searched from several starting structures in PBEsol, corrected for its size, and set against HSE06's band edges", "program": "VASP 6.6.1, with our DFT code for the band edges and the permittivity, and pydefect 0.10.1 for the correction"}, "notes": ["Charges from +2 to −4 were calculated, in a supercell of 50 atoms whose images lie 11.1 Å apart. There, at one mean-value k-point, away from Γ, VASP relaxed 20 defect structures with PBEsol, and then, with r²SCAN+rVV10, the best at each charge that the defect held. A relaxation stops, often at its first step in the second functional, once it is predicted to gain under 4 meV more in the first or 8 meV in the second, and that gain is counted. One that runs out of steps may have up to 50 meV left. The size correction (after Kumagai and Oba) uses a static permittivity of 10 to 33 by axis.", "Two or more of the vacancy's holes can bond the anions around it in many ways, and the search began from few of those. In our tests on cations' vacancies a wider one lowered some states by over 1 eV, and changed the stable charges of 25 of 38, mostly by adding a positive one low in the gap. So at the charges that hold that many holes the energy may be too high, and a stable charge or a level may be missing or wrong.", "The remaining notes are on the crystal's structure and ground state.", "The ground state's two gaps alone don't show whether spin–orbit coupling has inverted the bands.", "Without spin–orbit coupling, the gap in r²SCAN+rVV10 of a compound of Pb, Bi or Po can be far wider than the real one, as it is in PbTe and Bi₂Te₃.", "With spin–orbit coupling a gap in r²SCAN+rVV10 is usually too narrow, unless the bands are inverted, so it needn't be nearer the real one than the gap without."], "caution": "Some of these results are doubtful; see the notes after them.", "values": {"host_band_gap_eV": 1.24, "stable_charges": [1, 0, -2, -3, -4], "further_charges_may_be_stable": true, "transition_levels": [{"charges": "+1/0", "above_valence_band_eV": 0.06, "below_conduction_band_eV": 1.17}, {"charges": "0/-2", "above_valence_band_eV": 0.2, "below_conduction_band_eV": 1.04}, {"charges": "-2/-3", "above_valence_band_eV": 1.05, "below_conduction_band_eV": 0.19}, {"charges": "-3/-4", "above_valence_band_eV": 1.23, "below_conduction_band_eV": 0.01}], "formation_energy_with_fermi_level_at_valence_band_top_eV": {"+2": 1.63, "+1": 1.3, "0": 1.37, "-2": 1.76, "-3": 2.81, "-4": 4.04}, "formation_energy_with_fermi_level_in_mid_gap_eV": 0.52, "growth_for_these_energies": {"favours_the_defect": "most", "chemical_potentials_from_elements_at_0_K_eV": {"Si": -0.44}, "in_equilibrium_with": ["elemental Te", "solid Bi₂Te₃ from the Materials Project"]}, "opposite_growth": {"chemical_potentials_from_elements_at_0_K_eV": {"Si": 0.0}, "in_equilibrium_with": ["elemental Si"], "adds_to_formation_energy_eV": 0.44}, "unpaired_electrons": {"+1": 1, "0": 0, "-2": 0, "-3": 1, "-4": 0}, "capture_of_a_carrier": {"charge_before": -3, "captures": "hole", "zero_phonon_line_eV": 1.05, "relaxation_energy_eV": 0.18, "mean_phonon_energy_meV": 13, "huang_rhys_factor": 13.8, "classical_barrier_to_nonradiative_capture_eV": 1.07, "emission_peak_if_radiative_eV": 0.87, "emission_width_at_300_K_eV": 0.23}}, "structure": {"cell": {"a": 7.302, "c": 21.84}, "sites": [["Bi", "6c", 0, 0, 0.1671], ["Si", "6c", 0, 0, 0.4471], ["Te", "18f", 0.002, 0.3272, 0.591]], "relaxed_in": "r²SCAN+rVV10", "starting_structure": "a calculated one from the Open Quantum Materials Database"}, "ground_state": {"method": "r²SCAN+rVV10", "program": "our DFT code", "energy_above_hull_meV_per_atom": 0, "magnetic_order": "none"}, "notes_on_the_results": {"notes": ["Aligned by the mean electrostatic potential, HSE06's valence-band top lies 0.16 eV below r²SCAN+rVV10's, and its conduction-band bottom 0.06 eV above r²SCAN+rVV10's, whose gap is 1.02 eV with the supercell's settings. These values leave out spin–orbit coupling, which narrows the ground state's gap by 0.73 eV. Unless it is said below, a deep level stays put while those edges move, so its depth changes by that edge's shift.", "The level (0/−2) is where those two charges cross, but the charge −1 may be stable between them, since its hole might trap itself in so polar a crystal, and no distortion that would trap it was calculated. The charge of 0 may not be stable at all, since the state at a charge of −1 may lie lower.", "At a charge of 0, one Te atom nearby moves 1.5 Å towards the site, and then has 1 Si at 2.56 Å and 1 Te at 2.82 Å. At a charge of +1, with one unpaired electron and 67% of the atoms' spin on two Te, one Te atom nearby moves 1.9 Å towards the site, and then has 1 Si at 2.56 Å and 1 Te at 2.79 Å. At a charge of −2, one Si atom nearby moves 1.1 Å, to lie between two empty sites, and then has 6 Te at 2.72 to 2.79 Å. At a charge of −3, with one unpaired electron, one Si atom nearby moves 1.1 Å, to lie between two empty sites, and then has 6 Te at 2.80 to 2.84 Å. At a charge of −4, one Si atom nearby moves 1.1 Å, to lie between two empty sites, and then has 6 Te at 2.88 to 2.91 Å.", "At a charge of +2 it or the atoms near it can rearrange, but the best such structure that was found misses being stable by 0.32 eV where it comes nearest: one Te atom nearby moves 1.9 Å, and then has 3 Te at 2.79 to 3.17 Å, while one other Te atom moves 1.2 Å towards the site, and 5 atoms have between them formed 1 Si–Te bond of 2.56 Å and 3 Te–Te bonds of 2.79 to 3.17 Å.", "At a charge of −3 the defect can capture a hole from the valence-band top, which frees 1.05 eV. The atoms then move, by 2.8 amu^½ Å in mass-weighted distance, and give 0.18 eV to phonons, so the emission peaks at 0.87 eV. Of that relaxation, 0.04 eV is the correction for the cell's size, mostly for the ions' polarisation beyond it. The motion and its forces are only those within the cell. By the forces that set off that motion, the phonons' mean energy is 13 meV, and so the Huang–Rhys factor is 14. That makes the band 0.11 eV wide at half its height in the cold, and 0.23 eV at 300 K. The two states' parabolas cross 1.1 eV up, which is the classical barrier to capture without light. Any error in HSE06's gap passes into these energies. Stiff modes rule the phonons' mean energy, so the Huang–Rhys factor is a lower bound. In our tests in GaN, this method's emission peaks were 0.15 to 0.9 eV too low.", "That near the conduction-band bottom, and at so high a charge, (−2/−3) and (−3/−4) may not lie in the gap at all, given the error of the correction for the cell's size.", "These further numbers aren't settled. A state at a charge of −1 isn't counted, since a carrier might trap itself more deeply. If it is counted, then by r²SCAN+rVV10's own states, at +2, +1, 0, −1, −2, −3 and −4, the metastable (−1/−2) lies 0.04 eV above the valence-band top.", "With the Fermi level less than 0.36 eV below the conduction-band bottom its energy is below zero, so it would form until it had pushed the Fermi level back.", "The size correction reaches 1.6 eV, so the energy at a charge of −4 is less sure. The level (+1/0) lies inside r²SCAN's own valence band, and would leave the gap if it moved with that edge to HSE06's. The level (−3/−4) lies inside r²SCAN's own conduction band, and would leave the gap if it moved with that edge to HSE06's. The level (+1/0) lies so near the valence-band top that the charge +1 may not be stable. The charge −3 is stable by only 0.09 eV, which is within this method's error, so it may not be stable at all. Only the nearest neighbours are listed, so longer bonds may be left out."], "on_the_method": {"known_error": "This sort of defect wasn't checked systematically, but donors' levels deeper than 0.1 eV were 0.4 eV from measured ones on average, and anion vacancies' 0.6 eV; formation energies were 0.5 eV off for Schottky and Frenkel pairs, nearly all in halides, and a like calculation of neutral oxygen vacancies was 0.8 eV off."}}, "run_times": {"this_property": ["Our DFT code, r²SCAN single point, 2 runs (10 atoms): 7 s (32 k-points) and 12 s (5×5×5 k-mesh) on 4 vCPUs (AMD EPYC).", "Our DFT code, r²SCAN single point with band energies, 3 runs (10 atoms): from 7 s (32 k-points, bands at 4 k-points) to 21 s (32 k-points, bands at 51 k-points) on 4 vCPUs (AMD EPYC), summing to 38 s.", "Our DFT code, HSE06 single point with band energies (10 atoms, 4×4×4 k-mesh, bands at 2 k-points): 1.7 min on 16 vCPUs (AMD EPYC).", "Our DFT code, r²SCAN DFPT Γ-point phonons, permittivity and Born charges with their ground state (10 atoms, 81 k-points, further k-points of its own for the field's response): 97 s on 16 vCPUs (AMD EPYC).", "pydefect, finite-size charge corrections, 25 runs: 2 to 3 s each on 4 vCPUs (AMD EPYC), summing to 60 s.", "Its runs, timed or not, include those on the perfect crystal, and any on an element, but not those behind its hull of competing phases."]}}